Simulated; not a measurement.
{"material": "amorphous SiO₂/largely crystalline HfO₂ with an oxide layer of 50% Ca and 50% Sm", "family": "dipole layers between amorphous silica and largely crystalline hafnia", "design": {"dopant": "Sm", "codopant": "Ca", "share": 50}, "added_cations_1e14_per_cm2": {"Ca": 3.63, "Sm": 3.63}, "method": "Learned potentials made this structure. NEP89 quenched the two films, and PET-MAD relaxed them, and then, with every mass set to 25 u, melted the middle of the stack at 5000 K, held it at 3200 K for 4.5 ps, cooled it to 1400 K in 9 ps and then to 100 K, and relaxed it. r²SCAN in our DFT code at 500 eV (PAW, Γ point, dipole correction) then relaxed it for up to 12 steps, towards 0.12 eV/Å. Atoms tagged 0 stayed where the potentials put them, and those tagged 2 moved as one body. The undoped stacks' and crystalline oxides' values were calculated beforehand in our DFT code, with the same PAW files. A threshold shift is the vacuum step of a blank, which is the same stack with a layer of HfO₂, less this stack's. The learned potential is poor for open 4f shells, so it melted Y in place of Sm, and only the DFT relaxation tells the two apart. There Sm is trivalent, with its 4f electrons held in the core, so their levels are left out of the gap.", "check_against_measurements": "This method missed its check: for six elements, differences between mean shifts were 0.32 V off, where 0.25 was allowed and predicting no change gives 0.44. That supports a large change's direction, and not its size. The other quantities are unchecked. No measured shift was compared for Ca. No measured shift was compared for Sm.", "limits": "There is no silicon channel, gate metal or fixed charge, and the layer was put at the interface by hand. The potentials have no explicit long-range electrostatics. PET-MAD's energies favour large dipoles more than r²SCAN's do, so it probably exaggerates differences between layers. The slab's free faces can set its gap. The melt's height is fixed by an assumed volume for each oxide, which the added thickness mostly repeats.", "note": "This is one small glass. Its step scatters from glass to glass by 0.6 to 1.2 V, depending on the layer, so only the mean of many is a prediction. A state's shares are as our DFT code divides it among the atoms, and another division would give other shares.", "caution": "Some of these results are doubtful; see the notes after them.", "zero_of_the_shifts": "The blank only adds HfO₂ to HfO₂, which should shift nothing, yet its vacuum step lies 0.26 ± 0.05 V from that of the stack with no layer, for an unknown cause. So the zero of these shifts is unsure by about that much, and those from the blank were mostly more negative than the measured ones.", "threshold_shift_of_all_cells_V": {"mean": -0.645, "standard_error": 0.078, "cells": 128, "mean_from_the_stack_with_no_layer": -0.38}, "r2SCAN": {"vacuum_step_hafnia_less_silica_eV": -0.826, "slab_gap_eV": 4.243, "highest_filled_state_shares": {"O": 0.94, "Si": 0.04, "Hf": 0.0, "Ca": 0.02, "Sm": 0.0}, "lowest_empty_state_shares": {"O": 0.64, "Si": 0.1, "Hf": 0.15, "Ca": 0.07, "Sm": 0.03}, "threshold_shift_V": -0.745, "largest_force_left_eV_per_angstrom": 0.085, "dopants": {"Ca": {"effective_coordination_number": 4.24, "oxygen_bond_angstrom": 2.324, "share_of_its_oxygens_on_Si": 0.44, "share_of_its_oxygens_on_Hf": 0.61}, "Sm": {"effective_coordination_number": 5.82, "oxygen_bond_angstrom": 2.326, "share_of_its_oxygens_on_Si": 0.38, "share_of_its_oxygens_on_Hf": 0.76}}, "Si_O_Si_bridges": 43, "oxygens_on_one_Si": 10, "O_O_bonds": 0}, "structure_from_the_learned_potentials": {"cell_angstrom": [10.5, 10.5, 29.0], "elements": "O Si Si O O Si Si O O Si O O O O O O Si Si O O O O O Si O O O O O Si O O Si Si Si O O O O O Si O Si O O Si O Si O O O O O O Si Si Si O Si O Si O O O O O Si Si Si O O O O O O O Hf O O Hf Hf O Hf O Hf O O Hf O O O Hf O O Hf O Hf O O Hf O O O O Hf O O O Hf Hf O O O Hf O Hf O Hf O O O Hf O Hf O Hf O O O Hf O O Hf O O Hf O Hf O O O Hf O O Ca Sm O O Sm Sm O Ca O O O O O O Sm Ca Ca O", "tags": "011101101001001000001100111100000101100011010011010001100011010011011000122121121211212112122221111211222212211222212111211221121211122122112122111111111111111111", "positions_angstrom": [[3.617, 1.126, 7.391], [9.033, 0.955, 12.183], [6.476, 1.24, 10.738], [7.128, 0.046, 9.842], [2.63, 7.328, 5.565], [6.583, 5.669, 11.821], [3.442, 1.316, 11.304], [6.095, 4.151, 5.802], [7.322, 6.048, 13.24], [1.507, 3.139, 6.188], [9.418, 0.23, 6.019], [1.969, 8.328, 10.043], [2.141, 4.634, 5.948], [0.182, 6.115, 6.011], [6.3, 2.72, 10.066], [10.441, 2.784, 5.855], [6.279, 2.517, 5.992], [1.749, 6.162, 6.341], [7.219, 9.412, 6.87], [8.988, 1.961, 7.942], [2.574, 0.018, 11.769], [9.548, 9.564, 15.914], [2.459, 2.173, 5.291], [8.832, 9.543, 6.971], [5.399, 4.554, 12.195], [4.299, 8.838, 10.786], [8.346, 8.084, 10.212], [2.51, 8.029, 12.671], [9.32, 8.074, 6.575], [2.61, 7.685, 8.66], [4.846, 8.746, 6.332], [6.202, 2.205, 7.591], [6.778, 5.261, 6.792], [7.134, 6.833, 14.694], [9.443, 6.507, 6.947], [9.438, 10.38, 10.966], [7.426, 1.332, 12.045], [1.699, 2.822, 7.782], [9.465, 6.393, 8.578], [7.808, 2.2, 5.54], [9.113, 9.172, 14.39], [5.69, 6.818, 11.132], [3.26, 8.761, 6.108], [10.231, 6.367, 11.109], [5.09, 1.649, 5.275], [9.194, 1.832, 6.317], [4.956, 0.838, 11.086], [2.79, 8.921, 11.377], [9.324, 9.931, 8.47], [7.801, 5.505, 10.734], [3.969, 6.852, 8.974], [2.619, 8.9, 7.586], [6.53, 4.688, 8.292], [9.116, 0.078, 13.57], [4.02, 4.024, 12.946], [3.077, 2.262, 8.418], [6.088, 8.315, 7.238], [6.265, 6.781, 6.747], [8.982, 6.548, 10.15], [9.955, 2.185, 11.862], [3.602, 1.123, 5.761], [3.503, 2.625, 12.242], [8.343, 5.433, 6.448], [1.749, 6.509, 7.948], [7.64, 8.393, 14.491], [10.247, 8.118, 13.941], [5.746, 3.326, 8.669], [8.498, 9.652, 9.86], [5.03, 7.666, 9.963], [5.972, 8.356, 8.87], [3.092, 10.142, 5.258], [4.138, 3.494, 8.519], [0.487, 5.67, 14.81], [0.341, 7.896, 21.719], [0.39, 9.647, 23.673], [4.289, 3.825, 14.539], [1.756, 9.646, 22.198], [2.132, 9.328, 16.228], [6.803, 2.713, 20.017], [7.005, 2.639, 22.217], [0.054, 7.859, 19.647], [5.593, 0.894, 21.728], [8.053, 2.666, 18.118], [4.335, 2.476, 19.45], [9.596, 4.39, 23.309], [9.562, 9.678, 19.531], [8.448, 9.643, 23.739], [0.055, 4.393, 19.604], [0.584, 3.001, 14.995], [8.116, 4.389, 21.93], [7.918, 6.003, 15.869], [7.005, 6.14, 22.217], [3.191, 9.644, 23.733], [8.45, 6.143, 23.739], [1.756, 2.645, 22.196], [2.726, 2.651, 16.343], [5.463, 7.941, 19.496], [5.588, 6.62, 15.116], [4.118, 4.475, 17.9], [7.008, 9.641, 22.212], [1.539, 9.547, 20.027], [1.745, 0.889, 18.154], [5.635, 2.639, 23.689], [5.589, 4.389, 21.73], [1.754, 6.146, 22.198], [2.871, 7.896, 21.914], [1.493, 6.121, 20.073], [8.119, 7.891, 21.925], [9.595, 7.892, 23.308], [5.382, 4.408, 19.623], [6.767, 6.187, 20.039], [5.59, 7.885, 21.73], [8.449, 2.639, 23.742], [9.597, 0.892, 23.308], [5.635, 6.138, 23.689], [2.601, 9.46, 18.234], [0.339, 4.394, 21.717], [2.716, 2.802, 18.28], [9.263, 4.449, 17.906], [9.415, 6.137, 19.867], [0.392, 2.645, 23.674], [2.077, 4.262, 15.162], [6.7, 9.6, 20.106], [4.338, 4.393, 23.311], [5.634, 9.642, 23.68], [2.814, 6.106, 18.367], [1.49, 4.438, 18.135], [2.873, 0.893, 21.912], [9.466, 2.656, 19.785], [4.338, 7.892, 23.311], [4.268, 6.166, 19.815], [1.436, 7.737, 18.17], [0.136, 0.974, 19.536], [2.869, 4.398, 21.915], [0.391, 6.143, 23.675], [5.671, 0.882, 19.636], [0.344, 0.899, 21.717], [4.339, 0.892, 23.309], [9.535, 1.216, 17.732], [1.488, 2.67, 20.041], [8.122, 0.892, 21.922], [8.05, 6.16, 18.31], [3.192, 2.644, 23.725], [3.192, 6.146, 23.73], [10.366, 1.811, 9.586], [8.255, 9.67, 17.796], [6.69, 4.539, 18.118], [2.567, 6.1, 16.234], [0.472, 7.566, 16.102], [5.763, 4.429, 16.088], [3.986, 7.836, 17.91], [3.803, 7.834, 15.517], [6.806, 7.844, 18.019], [4.321, 9.947, 19.179], [2.67, 1.721, 9.888], [2.629, 4.912, 13.113], [7.468, 3.066, 16.179], [6.842, 0.936, 18.026], [0.932, 6.532, 12.798], [9.251, 4.16, 15.279], [0.844, 0.984, 15.943], [9.447, 7.602, 17.788]]}, "structure_after_r2SCAN": {"cell_angstrom": [10.5, 10.5, 29.0], "elements": "O Si Si O O Si Si O O Si O O O O O O Si Si O O O O O Si O O O O O Si O O Si Si Si O O O O O Si O Si O O Si O Si O O O O O O Si Si Si O Si O Si O O O O O Si Si Si O O O O O O O Hf O O Hf Hf O Hf O Hf O O Hf O O O Hf O O Hf O Hf O O Hf O O O O Hf O O O Hf Hf O O O Hf O Hf O Hf O O O Hf O Hf O Hf O O O Hf O O Hf O O Hf O Hf O O O Hf O O Ca Sm O O Sm Sm O Ca O O O O O O Sm Ca Ca O", "tags": "011101101001001000001100111100000101100011010011010001100011010011011000122121121211212112122221111211222212211222212111211221121211122122112122111111111111111111", "positions_angstrom": [[3.617, 1.126, 7.391], [9.048, 1.138, 12.115], [6.484, 1.241, 10.728], [7.138, 0.029, 9.866], [2.63, 7.328, 5.565], [6.603, 5.732, 11.718], [3.465, 1.319, 11.268], [6.095, 4.151, 5.802], [7.453, 6.082, 13.067], [1.507, 3.139, 6.188], [9.418, 0.23, 6.019], [1.976, 8.25, 10.111], [2.141, 4.634, 5.948], [0.182, 6.115, 6.011], [6.296, 2.71, 10.05], [10.441, 2.784, 5.855], [6.279, 2.517, 5.992], [1.749, 6.162, 6.341], [7.219, 9.412, 6.87], [8.988, 1.961, 7.942], [2.576, 0.043, 11.746], [9.839, 9.617, 15.639], [2.459, 2.173, 5.291], [8.832, 9.543, 6.971], [5.495, 4.552, 12.015], [4.295, 8.938, 10.653], [8.476, 8.151, 10.29], [2.78, 8.101, 12.708], [9.32, 8.074, 6.575], [2.61, 7.685, 8.66], [4.846, 8.746, 6.332], [6.202, 2.205, 7.591], [6.778, 5.261, 6.792], [7.341, 6.971, 14.478], [9.443, 6.507, 6.947], [9.49, 10.581, 10.894], [7.422, 1.391, 12.031], [1.699, 2.822, 7.782], [9.465, 6.393, 8.578], [7.808, 2.2, 5.54], [9.334, 9.289, 14.134], [5.648, 6.921, 11.188], [3.26, 8.761, 6.108], [10.191, 6.142, 11.018], [5.09, 1.649, 5.275], [9.194, 1.832, 6.317], [4.971, 0.822, 11.075], [2.856, 8.966, 11.371], [9.324, 9.931, 8.47], [7.709, 5.596, 10.545], [3.969, 6.852, 8.974], [2.619, 8.9, 7.586], [6.53, 4.688, 8.292], [9.254, 0.263, 13.464], [4.13, 4.047, 12.782], [3.077, 2.262, 8.418], [6.088, 8.315, 7.238], [6.265, 6.781, 6.747], [8.973, 6.572, 10.118], [9.882, 2.428, 11.794], [3.602, 1.123, 5.761], [3.556, 2.64, 12.164], [8.343, 5.433, 6.448], [1.749, 6.509, 7.948], [7.867, 8.507, 14.23], [10.427, 8.269, 13.552], [5.746, 3.326, 8.669], [8.557, 9.719, 9.88], [5.02, 7.695, 9.951], [5.972, 8.356, 8.87], [3.092, 10.142, 5.258], [4.138, 3.494, 8.519], [0.679, 5.74, 14.585], [0.692, 7.991, 21.384], [0.74, 9.742, 23.339], [4.432, 3.879, 14.35], [2.106, 9.74, 21.864], [2.422, 9.463, 15.921], [7.14, 2.797, 19.708], [7.355, 2.733, 21.882], [0.382, 7.954, 19.344], [5.944, 0.988, 21.394], [8.373, 2.769, 17.803], [4.66, 2.573, 19.136], [9.947, 4.484, 22.974], [9.914, 9.78, 19.254], [8.799, 9.738, 23.404], [0.398, 4.497, 19.257], [0.812, 3.095, 14.761], [8.466, 4.483, 21.596], [8.151, 6.118, 15.607], [7.355, 6.234, 21.882], [3.542, 9.738, 23.398], [8.801, 6.238, 23.404], [2.106, 2.739, 21.861], [2.982, 2.649, 16.06], [5.759, 8.037, 19.166], [5.797, 6.812, 14.88], [4.418, 4.555, 17.586], [7.358, 9.735, 21.878], [1.892, 9.629, 19.714], [2.051, 0.978, 17.877], [5.985, 2.734, 23.355], [5.94, 4.483, 21.396], [2.105, 6.24, 21.864], [3.221, 7.991, 21.58], [1.841, 6.181, 19.72], [8.47, 7.985, 21.591], [9.945, 7.986, 22.974], [5.702, 4.492, 19.32], [7.098, 6.266, 19.734], [5.941, 7.979, 21.395], [8.8, 2.733, 23.408], [9.947, 0.987, 22.973], [5.986, 6.232, 23.355], [2.927, 9.554, 17.911], [0.69, 4.489, 21.383], [3.029, 2.887, 17.98], [9.584, 4.557, 17.575], [9.754, 6.212, 19.582], [0.742, 2.74, 23.34], [2.296, 4.331, 15.028], [7.052, 9.701, 19.736], [4.688, 4.488, 22.976], [5.984, 9.736, 23.345], [3.147, 6.221, 18.02], [1.8, 4.523, 17.701], [3.224, 0.988, 21.578], [9.805, 2.77, 19.465], [4.688, 7.987, 22.976], [4.602, 6.256, 19.476], [1.756, 7.844, 17.868], [0.457, 1.073, 19.228], [3.219, 4.492, 21.58], [0.741, 6.238, 23.341], [5.982, 0.988, 19.315], [0.694, 0.993, 21.382], [4.69, 0.986, 22.975], [9.841, 1.308, 17.434], [1.825, 2.803, 19.707], [8.472, 0.986, 21.588], [8.367, 6.232, 18.04], [3.543, 2.739, 23.391], [3.543, 6.241, 23.396], [10.349, 2.103, 9.586], [8.483, 9.764, 17.542], [7.022, 4.601, 17.842], [2.863, 6.238, 15.898], [0.735, 7.675, 15.814], [6.045, 4.556, 15.794], [4.282, 7.939, 17.6], [3.958, 7.997, 14.976], [7.07, 7.864, 17.697], [4.656, 10.047, 18.848], [2.673, 1.713, 9.87], [2.789, 4.965, 12.908], [7.786, 3.148, 15.866], [7.096, 1.102, 17.68], [1.105, 6.543, 12.548], [9.472, 4.25, 14.901], [1.091, 1.082, 15.7], [9.734, 7.694, 17.545]]}, "notes_on_the_results": {"known_limit": "Where our DFT code holds a lanthanide's 4f shell in the core, it uses pslibrary's PAW files with an added f projector. That projector was set by agreement with VASP, so a repeat in VASP isn't wholly independent. "}, "run_times": ["melt and quench of 2 cells with the learned potential PET-MAD, 64 runs (162 atoms): 2,143 to 5,808 s each on 4 vCPUs (AMD EPYC, Intel Xeon).", "r²SCAN relaxation in our DFT code, 128 runs (162 atoms): 126 to 911 s each on 16 vCPUs (AMD EPYC, Intel Xeon).", "HSE06 single point in our DFT code, 4 runs (162 atoms): 661 to 1,191 s each on 16 vCPUs (AMD EPYC, Intel Xeon)."]}